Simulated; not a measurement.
{"material": "ZrO2 with N on 3.12% of the anion sites and compensating vacancies on 1.56% of the O sites, as a (111) film at 0% biaxial strain", "series": ["Fluorite oxides with 2 N on anion sites and 1 anion vacancy, in a cell of 32 formula units, as a (111) film at 0% strain: the host changes", "ZrO2 with 2 N on anion sites and 1 anion vacancy, in a cell of 32 formula units, as a (111) film: the strain changes"], "method": "Plane-wave PAW DFT in our DFT code, with static nuclei, in a neutral periodic cell of 32 formula units, Zr32O61N2. Structures were searched with the learned potential PET-MAD, which also proposed the steps, and relaxed on r²SCAN+rVV10's forces at the k-point (¼, ¼, ¼). Values in r²SCAN, PBEsol and LDA are each relaxed again in that functional, on its own lattice, and HSE06's are single points on the r²SCAN+rVV10 structures. Energies, gaps and charges are taken on four k-points that include Γ, after a search for lower electronic states, which also tries spin in the main method, and in the others if the gap is narrow. A gap is between the last filled and the first empty level there, a defect's included. The smooth cutoff is centred at 570 eV, or 510 eV in HSE06. The film is a bulk cell with no surfaces, whose plane is held at this strain from the same composition's stress-free polar phase (positive is tensile). It can stretch and shear out of that plane. The polar phase's long axis is a, its polar and spacer layers alternate along b, and its polar axis is c. Space groups are those of the pure oxides. Each phase was tested for a plateau by relaxing its atoms further, towards 0.001 eV/Å, and then its cell if they moved, and any fall of over 0.5 meV per formula unit was kept. Coordinations are Hoppe's effective ones, with their weighted bond lengths. PET-MAD tried each compensating vacancy or guest anion on each site in turn, separately in each stress-free phase. The search for the tetragonal phase leans against forms in which Hf and Zr lose their eighth bond, and of two searches for a sevenfold phase, one that keeps it whole is preferred to one that half collapses. Each rival phase is clamped to the same plane, in the lowest of the orientations that fit it best. The polar phase has the film's named orientation, and is listed again in its own lowest one, which is the fair match for its rivals. Lattices are in the first one's axes. The orientations that are tried follow the pure phase's shape and symmetry, so with dopants or vacancies an untried one can lie lower. The other methods keep the main one's orientations, which needn't be their lowest, as the functionals differ in how far they favour a denser one. A phase that wasn't found may last in an orientation that fits less well. Two cells' levels are lined up by the mean electrostatic potential at their O atoms. There is no vibrational, surface or interface energy.", "known_errors": ["The checks against measurements give mean differences, for r²SCAN+rVV10 unless another method is named. Our marks were set beforehand. A value's is in brackets, and changes between compositions or stresses have to be within 50% of their size, with 80% going the right way.", "The polar phase's lattice constants, against measured ones of HfO2 with Ce, Y or Zr and of ZrO2: 0.6% off on 16 values (mark 1%). This met our marks.", "The HSE06 gap, against a film of Hf0.5Zr0.5O2: 6% too high on 1 value (mark 10%). This met our marks.", "The tetragonal phase's energy over the monoclinic's at 0 K, against the heats of that change in hot HfO2 and ZrO2: 28% too high on 2 values (mark 30%); the change is 98% off. This missed our marks.", "Whether the dopants with which one lab found a high remanent polarisation (Y, La, Sr, Ba, Nd, Sm and Er) favour polar over monoclinic HfO2, at 6.25%, more than those with a low one (Al, Ga, In, Mg, Co and Ni): 42 of 42 pairs go the right way. This met our marks. The order within either group wasn't tested.", "Which way HfO2's phases move with more Y, Sr, Ba, Mg or Ce, against experiment: 5 of 6 go the right way. This met our marks. The wrong one is Mg's.", "Other dopants weren't checked, nor the effects of vacancies or strain.", "VASP's r²SCAN+rVV10 differs by 6% on 23 energies (of 36 meV per formula unit on average).", "In undoped crystals, on 33 energies (of 47 meV per formula unit on average), the differences from the RPA are 6% for r²SCAN+rVV10, 33% for r²SCAN, 13% for PBEsol, 35% for LDA and 50% for HSE06.", "A doped cell's stress-free phases are searched twice, the second time harder. So a lower form may remain.", "Another quasi-random arrangement of the dopants changed 84 energies between phases by 24% on average, and 28 meV per formula unit at most."], "doubts": ["Some of these results are doubtful; see the notes after them."], "energy_over_the_polar_phase_meV_per_formula_unit": {"monoclinic (P2₁/c)": {"r²SCAN+rVV10": 42.5, "r²SCAN": 26.3, "PBEsol": 35.3, "HSE06": 16.7, "methods_agree_on_the_sign": "yes among these, but there is no value in LDA"}, "antipolar orthorhombic (Pbca)": {"r²SCAN+rVV10": -10.4, "r²SCAN": -7.2, "PBEsol": -8.3, "LDA": -9.6, "HSE06": -5.0, "methods_agree_on_the_sign": "yes"}, "tetragonal (P4₂/nmc)": {"r²SCAN+rVV10": 10.9, "r²SCAN": 16.5, "PBEsol": 12.6, "LDA": -3.9, "HSE06": 18.2, "methods_agree_on_the_sign": "no"}, "best-oriented polar": {"r²SCAN+rVV10": 0.0, "r²SCAN": 0.0, "PBEsol": 0.0, "LDA": 0.0, "HSE06": 0.0, "methods_agree_on_the_sign": "too close to tell"}}, "lowest_of_these": {"r²SCAN+rVV10": "antipolar", "r²SCAN": "antipolar", "PBEsol": "antipolar", "LDA": "antipolar", "HSE06": "antipolar"}, "changes": {"from": "ZrO2 with N on 3.12% of the anion sites and compensating vacancies on 1.56% of the O sites, stress-free", "the monoclinic (P2₁/c) phase's energy over that of the polar phase in the film's named orientation, in meV per formula unit": {"r²SCAN+rVV10": 83.4, "r²SCAN": 82.9, "PBEsol": 92.7, "HSE06": 86.7, "methods_agree_on_the_sign": "yes among these, but there is no value in LDA"}, "the antipolar orthorhombic (Pbca) phase's energy over that of the polar phase in the film's named orientation, in meV per formula unit": {"r²SCAN+rVV10": 0.1, "r²SCAN": 0.2, "PBEsol": 0.1, "LDA": 0.1, "HSE06": 0.3, "methods_agree_on_the_sign": "too close to tell"}, "the tetragonal (P4₂/nmc) phase's energy over that of the polar phase in the film's named orientation, in meV per formula unit": {"r²SCAN+rVV10": 0.3, "r²SCAN": -0.2, "PBEsol": 0.2, "LDA": 2.1, "HSE06": 0.1, "methods_agree_on_the_sign": "too close to tell"}, "the polar phase's gap, in eV": {"r²SCAN+rVV10": -0.01, "r²SCAN": -0.01, "PBEsol": -0.01, "LDA": 0.0, "HSE06": 0.0, "methods_agree_on_the_sign": "too close to tell"}, "the polar phase's last filled and first empty levels, in eV": {"HSE06": [0.01, 0.0]}}, "phases": {"polar orthorhombic (Pca2₁)": {"search": "PET-MAD relaxed 17 starts, of which 17 kept this phase, and r²SCAN+rVV10 refined 1.", "r²SCAN+rVV10": {"a_b_c_A": [5.266, 5.072, 5.097], "volume_per_cation_site_A3": 34.04, "by_element": {"Zr": {"coordination": 6.7, "bond_A": 2.147, "bader_charge_e": 2.67}, "O": {"coordination": 3.4, "bond_A": 2.146, "bader_charge_e": -1.35}, "N": {"coordination": 3.8, "bond_A": 2.138, "bader_charge_e": -1.69}}, "mean_anion_shifts_from_fluorite_A": {"tetragonal_along_a": 0.342, "polar_along_c": 0.272, "antipolar_along_c": 0.264}, "mean_stress_in_the_plane_GPa": 0.2, "rms_shift_from_the_pure_phase_A": 0.08}, "r²SCAN": {"a_b_c_A": [5.281, 5.083, 5.111]}, "PBEsol": {"a_b_c_A": [5.251, 5.062, 5.084]}, "LDA": {"a_b_c_A": [5.208, 5.028, 5.045]}, "gap_eV": {"r²SCAN+rVV10": 3.67, "r²SCAN": 3.72, "PBEsol": 3.29, "LDA": 3.27, "HSE06": 4.64}, "lowest_sites_found": [{"what": "N", "bonded_sites": ["Zr", "Zr", "Zr", "Zr"], "nearest_vacancy_A": 4.2}, {"what": "N", "bonded_sites": ["Zr", "Zr", "Zr", "Zr"], "nearest_vacancy_A": 2.5}, {"what": "anion vacancy", "bonded_sites": ["Zr", "Zr", "Zr"]}]}, "monoclinic (P2₁/c)": {"search": "PET-MAD relaxed 18 starts, of which 18 kept this phase, and r²SCAN+rVV10 refined 2.", "r²SCAN+rVV10": {"a_b_c_A": [5.101, 5.19, 5.394], "angles_deg": [85.5, 88.6, 90.5], "volume_per_cation_site_A3": 35.58, "by_element": {"Zr": {"coordination": 6.2, "bond_A": 2.134, "bader_charge_e": 2.67}, "N": {"coordination": 3.6, "bond_A": 2.146, "bader_charge_e": -1.71}, "O": {"coordination": 3.2, "bond_A": 2.136, "bader_charge_e": -1.35}}, "mean_stress_in_the_plane_GPa": 3.3}, "r²SCAN": {"a_b_c_A": [5.112, 5.204, 5.421], "angles_deg": [85.4, 88.5, 90.5]}, "PBEsol": {"a_b_c_A": [5.091, 5.183, 5.388], "angles_deg": [85.4, 88.5, 90.4]}, "gap_eV": {"r²SCAN+rVV10": 3.68, "r²SCAN": 3.71, "PBEsol": 3.3, "HSE06": 4.66}, "last_filled_and_first_empty_levels'_shifts_from_the_polar_phase_eV": {"HSE06": [0.1, 0.12]}, "lowest_sites_found": [{"what": "N", "bonded_sites": ["Zr", "Zr", "Zr", "Zr"], "nearest_vacancy_A": 4.0}, {"what": "N", "bonded_sites": ["Zr", "Zr", "Zr", "Zr"], "nearest_vacancy_A": 2.6}, {"what": "anion vacancy", "bonded_sites": ["Zr", "Zr", "Zr"]}]}, "antipolar orthorhombic (Pbca)": {"search": "PET-MAD relaxed 22 starts, of which 22 kept this phase, and r²SCAN+rVV10 refined 2.", "r²SCAN+rVV10": {"a_b_c_A": [5.259, 5.043, 5.112], "angles_deg": [90.1, 90.0, 90.3], "volume_per_cation_site_A3": 33.89, "by_element": {"Zr": {"coordination": 6.7, "bond_A": 2.151, "bader_charge_e": 2.67}, "O": {"coordination": 3.4, "bond_A": 2.149, "bader_charge_e": -1.35}, "N": {"coordination": 3.8, "bond_A": 2.133, "bader_charge_e": -1.68}}, "mean_stress_in_the_plane_GPa": 0.8}, "r²SCAN": {"a_b_c_A": [5.27, 5.055, 5.126], "angles_deg": [90.1, 90.0, 90.3]}, "PBEsol": {"a_b_c_A": [5.245, 5.033, 5.099], "angles_deg": [90.1, 90.0, 90.3]}, "LDA": {"a_b_c_A": [5.206, 4.998, 5.059], "angles_deg": [90.2, 89.9, 90.3]}, "gap_eV": {"r²SCAN+rVV10": 3.61, "r²SCAN": 3.67, "PBEsol": 3.22, "LDA": 3.19, "HSE06": 4.58}, "last_filled_and_first_empty_levels'_shifts_from_the_polar_phase_eV": {"HSE06": [0.03, -0.03]}, "lowest_sites_found": [{"what": "N", "bonded_sites": ["Zr", "Zr", "Zr", "Zr"], "nearest_vacancy_A": 4.2}, {"what": "N", "bonded_sites": ["Zr", "Zr", "Zr", "Zr"], "nearest_vacancy_A": 2.5}, {"what": "anion vacancy", "bonded_sites": ["Zr", "Zr", "Zr"]}]}, "tetragonal (P4₂/nmc)": {"search": "PET-MAD relaxed 19 starts, of which 19 kept this phase, and r²SCAN+rVV10 refined 3.", "r²SCAN+rVV10": {"a_b_c_A": [5.189, 5.094, 5.092], "angles_deg": [89.8, 91.0, 90.6], "volume_per_cation_site_A3": 33.64, "by_element": {"Zr": {"coordination": 6.7, "bond_A": 2.159, "bader_charge_e": 2.68}, "O": {"coordination": 3.4, "bond_A": 2.158, "bader_charge_e": -1.35}, "N": {"coordination": 3.8, "bond_A": 2.167, "bader_charge_e": -1.74}}, "mean_stress_in_the_plane_GPa": 0.8, "rms_shift_from_the_pure_phase_A": 0.11, "share_of_Hf_and_Zr_with_eight_bonds_of_those_that_vacancies_allow": 0.93}, "r²SCAN": {"a_b_c_A": [5.209, 5.105, 5.103], "angles_deg": [89.8, 91.0, 90.5]}, "PBEsol": {"a_b_c_A": [5.168, 5.082, 5.079], "angles_deg": [89.8, 91.1, 90.6]}, "LDA": {"a_b_c_A": [5.112, 5.044, 5.043], "angles_deg": [89.8, 91.2, 90.8]}, "gap_eV": {"r²SCAN+rVV10": 3.98, "r²SCAN": 4.01, "PBEsol": 3.48, "LDA": 3.4, "HSE06": 4.99}, "last_filled_and_first_empty_levels'_shifts_from_the_polar_phase_eV": {"HSE06": [0.2, 0.54]}, "lowest_sites_found": [{"what": "N", "bonded_sites": ["Zr", "Zr", "Zr", "Zr"], "nearest_vacancy_A": 2.6}, {"what": "anion vacancy", "bonded_sites": ["Zr", "Zr", "Zr", "Zr"]}, {"what": "N", "bonded_sites": ["Zr", "Zr", "Zr", "Zr"], "nearest_vacancy_A": 2.6}]}, "best-oriented polar": {"search": "PET-MAD relaxed 22 starts, of which 22 kept this phase, and r²SCAN+rVV10 refined 3.", "r²SCAN+rVV10": {"a_b_c_A": [5.266, 5.072, 5.097], "volume_per_cation_site_A3": 34.04, "by_element": {"Zr": {"coordination": 6.7, "bond_A": 2.147, "bader_charge_e": 2.67}, "O": {"coordination": 3.4, "bond_A": 2.146, "bader_charge_e": -1.35}, "N": {"coordination": 3.8, "bond_A": 2.138, "bader_charge_e": -1.69}}, "mean_stress_in_the_plane_GPa": 0.2}, "r²SCAN": {"a_b_c_A": [5.281, 5.083, 5.111]}, "PBEsol": {"a_b_c_A": [5.251, 5.062, 5.084]}, "LDA": {"a_b_c_A": [5.208, 5.028, 5.045]}, "gap_eV": {"r²SCAN+rVV10": 3.67, "r²SCAN": 3.72, "PBEsol": 3.29, "LDA": 3.27, "HSE06": 4.64}, "last_filled_and_first_empty_levels'_shifts_from_the_polar_phase_eV": {"HSE06": [0.0, 0.0]}}, "non-polar orthorhombic (Pbcn)": {"not_found": "It wasn't found without stress, so it wasn't tried as a film."}}, "r²SCAN+rVV10_structure_of_the_polar_phase": {"cell_A": [[10.533, 0.016, -0.01], [0.0, 10.145, -0.01], [0.0, 0.016, 10.195]], "fractional_positions": {"Zr": "0.0142 0.0070 0.0003; 0.0270 0.0287 0.5138; 0.9847 0.2435 0.2494; 0.9871 0.2434 0.7508; 0.0175 0.5054 0.9946; 0.0118 0.5165 0.4964; 0.9886 0.7304 0.2349; 0.9837 0.7403 0.7491; 0.2324 0.0077 0.2491; 0.2340 0.0104 0.7503; 0.2653 0.2402 0.0003; 0.2649 0.2419 0.4990; 0.2362 0.5065 0.2508; 0.2328 0.5085 0.7465; 0.2663 0.7416 0.9978; 0.2647 0.7429 0.4978; 0.5157 0.0085 0.9994; 0.5169 0.0095 0.4991; 0.4858 0.2409 0.2484; 0.4845 0.2409 0.7508; 0.5163 0.5063 0.0031; 0.5107 0.5040 0.5017; 0.4842 0.7414 0.2493; 0.4819 0.7408 0.7507; 0.7372 0.0079 0.2482; 0.7363 0.0089 0.7486; 0.7658 0.2413 0.0017; 0.7666 0.2418 0.5001; 0.7397 0.5136 0.2579; 0.7342 0.5041 0.7527; 0.7636 0.7408 0.9996; 0.7496 0.7342 0.5077", "O": "0.1345 0.1421 0.1257; 0.1211 0.1487 0.3721; 0.1151 0.1427 0.8795; 0.0678 0.4093 0.1780; 0.1827 0.4127 0.4311; 0.0627 0.4163 0.6839; 0.1841 0.4076 0.9273; 0.1359 0.6395 0.1204; 0.1192 0.6458 0.3697; 0.1308 0.6467 0.6209; 0.1163 0.6438 0.8727; 0.0657 0.9085 0.1792; 0.1641 0.9027 0.4250; 0.0694 0.9060 0.6778; 0.1817 0.9081 0.9304; 0.3845 0.1047 0.1252; 0.3664 0.1027 0.3756; 0.3885 0.1062 0.6254; 0.3658 0.1067 0.8759; 0.3173 0.3389 0.1804; 0.4356 0.3384 0.4275; 0.3190 0.3432 0.6789; 0.4344 0.3392 0.9325; 0.3855 0.6063 0.1257; 0.3646 0.6065 0.3758; 0.3811 0.6071 0.6248; 0.3651 0.6055 0.8751; 0.3164 0.8396 0.1792; 0.4309 0.8432 0.4274; 0.3184 0.8424 0.6764; 0.4323 0.8416 0.9278; 0.6343 0.1426 0.1248; 0.6187 0.1434 0.3751; 0.6354 0.1418 0.6250; 0.6163 0.1422 0.8750; 0.5681 0.4098 0.1828; 0.6858 0.4129 0.4356; 0.5662 0.4068 0.6810; 0.6835 0.4083 0.9315; 0.6372 0.6442 0.1302; 0.6081 0.6405 0.3795; 0.6284 0.6380 0.6311; 0.6144 0.6430 0.8789; 0.5693 0.9078 0.1772; 0.6917 0.9067 0.4244; 0.5727 0.9028 0.6730; 0.6824 0.9068 0.9247; 0.8847 0.1086 0.1265; 0.8717 0.1014 0.3782; 0.8819 0.1094 0.6289; 0.8653 0.1054 0.8771; 0.8157 0.3415 0.1838; 0.9321 0.3440 0.4283; 0.8156 0.3390 0.6810; 0.9328 0.3392 0.9329; 0.8850 0.6017 0.1206; 0.8786 0.6041 0.6300; 0.8648 0.6066 0.8757; 0.8232 0.8438 0.1755; 0.8262 0.8476 0.6631; 0.9314 0.8402 0.9255", "N": "0.1342 0.1477 0.6265; 0.8705 0.6381 0.3783"}}, "notes_on_the_results": {"doubts": ["The cell that is listed as the monoclinic phase is strongly distorted, and lies 38% of the way to the tetragonal phase.", "In LDA, the monoclinic phase relaxed to a structure nearer to the tetragonal phase. It ended 0.11 Å rms from the pure tetragonal phase, with 0 atoms over 0.7 Å from its sites, and 7% of the way to the antipolar phase."]}, "run_times": ["one phase's search with PET-MAD, and its r²SCAN+rVV10 relaxations in our DFT code, 2 runs (95 atoms): 1,116 to 1,237 s each on 4 vCPUs (AMD EPYC).", "one phase's search with PET-MAD, and its r²SCAN+rVV10 relaxations in our DFT code, 8 runs (95 atoms): 667 to 4,152 s each on 8 vCPUs (AMD EPYC).", "tighter r²SCAN+rVV10 relaxations of the phases in our DFT code, 6 runs (95 atoms): 44 to 92 s each on 8 vCPUs (AMD EPYC 9755, Intel Xeon).", "one phase's r²SCAN+rVV10 relaxations in our DFT code as a clamped film, with starts and steps from PET-MAD, 5 runs (95 atoms): 161 to 823 s each on 8 vCPUs (AMD EPYC, Intel Xeon).", "r²SCAN+rVV10 single points in our DFT code, with a search for lower electronic states and Bader charges (95 atoms): 1,816 s on 8 vCPUs (AMD EPYC 9755).", "the phases, bands and saddle relaxed again in r²SCAN, in our DFT code, with steps from PET-MAD (95 atoms): 1,961 s on 8 vCPUs (AMD EPYC 9755).", "tighter r²SCAN relaxations of the phases in our DFT code (95 atoms): 413 s on 8 vCPUs (AMD EPYC 9755).", "r²SCAN single points in our DFT code, with a search for lower electronic states (95 atoms): 721 s on 8 vCPUs (AMD EPYC 9755).", "the phases, bands and saddle relaxed again in PBEsol, in our DFT code, with steps from PET-MAD (95 atoms): 1,013 s on 8 vCPUs (AMD EPYC 9755).", "tighter PBEsol relaxations of the phases in our DFT code (95 atoms): 167 s on 8 vCPUs (AMD EPYC 9755).", "PBEsol single points in our DFT code, with a search for lower electronic states (95 atoms): 215 s on 8 vCPUs (AMD EPYC 9755).", "the phases, bands and saddle relaxed again in LDA, in our DFT code, with steps from PET-MAD (95 atoms): 1,318 s on 8 vCPUs (AMD EPYC 9755).", "tighter LDA relaxations of the phases in our DFT code (95 atoms): 115 s on 8 vCPUs (AMD EPYC 9755).", "LDA single points in our DFT code, with a search for lower electronic states (95 atoms): 184 s on 8 vCPUs (AMD EPYC 9755).", "HSE06 single points in our DFT code, with a search for lower electronic states (95 atoms): 59 s on one H100."]}